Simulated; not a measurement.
{"formula": "LaYIn6", "space_group": "P4/mmm", "property": "electric field gradients and quadrupole couplings", "method": {"name": "r²SCAN", "program": "dft", "known_error": "In our tests on 74 crystals, 83 quadrupole couplings of various elements lay typically 10% from the measured ones, and within 25% four times in five, though small ones can be far off."}, "notes": ["The gradients are for atoms at rest. Vzz is the tensor's principal value of largest size. A coupling is the size of eQVzz/h, for the isotope's tabulated quadrupole moment Q (Stone, IAEA, INDC(NDS)-0833, 2021). A site's number counts its element's sites in the structure's order.", "Spin–orbit coupling is left out, which can move the gradients at and beside In. In our tests it moved some heavy elements' by next to nothing, and Bi's in Bi₂Se₃ by over half."], "caution": "Some of these results are doubtful; see the notes after them.", "structure": {"cell": {"a": 4.697, "c": 9.362}, "sites": [["La", "1a", 0, 0, 0], ["Y", "1b", 0, 0, 0.5], ["In", "1c", 0.5, 0.5, 0], ["In", "1d", 0.5, 0.5, 0.5], ["In", "4i", 0, 0.5, 0.2574]], "relaxed_in": "r²SCAN", "starting_structure": "a calculated one from the Materials Project"}, "values": {"sites": {"La": {"Vzz_1e21_V_per_m2": 2.19, "asymmetry": 0.0, "isotope": "139La", "quadrupole_coupling_size_MHz": 10.9, "highest_NQR_line_MHz": 2.34}, "Y": {"Vzz_1e21_V_per_m2": -1.49, "asymmetry": 0.0}, "In1": {"Vzz_1e21_V_per_m2": 11.5, "asymmetry": 0.0, "Vzz_axis": "along c", "isotope": "115In", "quadrupole_coupling_size_MHz": 215, "highest_NQR_line_MHz": 35.8}, "In2": {"Vzz_1e21_V_per_m2": 11.5, "asymmetry": 0.0, "Vzz_axis": "along c", "isotope": "115In", "quadrupole_coupling_size_MHz": 216, "highest_NQR_line_MHz": 35.9}, "In3": {"Vzz_1e21_V_per_m2": 12.0, "asymmetry": 0.01, "Vzz_axis": "at right angles to c", "isotope": "115In", "quadrupole_coupling_size_MHz": 224, "highest_NQR_line_MHz": 37.3}}}, "ground_state": {"method": "r²SCAN", "program": "dft", "energy_above_hull_meV_per_atom": 3, "magnetic_order": "none"}, "notes_on_the_results": {"notes": ["By Löwdin's projections, In1's p orbital along the axis of Vzz holds 0.54 electrons, and the two across it 0.68 each on average; In2's p orbital along the axis of Vzz holds 0.56 electrons, and the two across it 0.73 each on average; In3's p orbital along the axis of Vzz holds 0.55 electrons, and the two across it 0.71 each on average. These counts move charge from anions to cations, so they compare only between sites with like neighbours, and to about 0.03 electron. In our tests an imbalance of under 0.2 electron followed the gradient poorly.", "At La and Y, a coarser mesh of k-points may change the gradient by up to a quarter, or by 0.04 × 10²¹ V/m² where it is small."]}, "run_times": {"this_property": ["r²SCAN single point with electric field gradients (8 atoms, 1,960 k-points): 12 s on 16 vCPUs (AMD EPYC).", "r²SCAN single point with electric field gradients (8 atoms, 968 k-points): 21 s on 4 vCPUs (AMD EPYC).", "r²SCAN single point (8 atoms, 432 k-points): 21 s on 4 vCPUs (AMD EPYC).", "Together these used 6.0 vCPU-minutes."]}}